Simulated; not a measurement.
{"formula": "LaTiNbO6", "space_group": "P-31c", "property": "electric field gradients and quadrupole couplings", "method": {"name": "r²SCAN", "program": "dft", "known_error": "In our tests on 74 crystals, 83 quadrupole couplings of various elements lay typically 10% from the measured ones, and within 25% four times in five, though small ones can be far off."}, "notes": ["The gradients are for atoms at rest. Vzz is the tensor's principal value of largest size. A coupling is the size of eQVzz/h, for the isotope's tabulated quadrupole moment Q (Stone, IAEA, INDC(NDS)-0833, 2021).", "The remaining notes are on the crystal's structure and ground state.", "In a wide-gap oxide of Ti, V, Nb, Ta, Mo or W, the gap in r²SCAN is typically 0 to 15% below the measured edge of absorption, by our tests."], "caution": "Some of these results are doubtful; see the notes after them.", "structure": {"cell": {"a": 5.216, "c": 10.322}, "sites": [["La", "2b", 0, 0, 0], ["Ti", "2c", "1/3", "2/3", 0.25], ["Nb", "2d", "2/3", "1/3", 0.25], ["O", "12i", 0.0035, 0.3758, 0.1444]], "relaxed_in": "r²SCAN", "starting_structure": "a calculated one from the Alexandria database"}, "values": {"sites": {"La": {"Vzz_1e21_V_per_m2": -5.03, "asymmetry": 0.0, "isotope": "139La", "quadrupole_coupling_size_MHz": 25.1, "highest_NQR_line_MHz": 5.37}, "Ti": {"Vzz_1e21_V_per_m2": -0.166, "asymmetry": 0.0, "isotope": "49Ti", "quadrupole_coupling_size_MHz": 0.992, "highest_NQR_line_MHz": 0.213}, "Nb": {"Vzz_1e21_V_per_m2": 1.88, "asymmetry": 0.0, "Vzz_axis": "along c", "isotope": "93Nb", "quadrupole_coupling_size_MHz": 14.6, "highest_NQR_line_MHz": 2.43}, "O": {"Vzz_1e21_V_per_m2": -0.99, "asymmetry": 0.88, "isotope": "17O", "quadrupole_coupling_size_MHz": 0.611, "highest_NQR_line_MHz": 0.165}}}, "ground_state": {"method": "r²SCAN", "program": "dft", "energy_above_hull_meV_per_atom": 23, "magnetic_order": "none"}, "notes_on_the_results": {"notes": ["By Löwdin's projections, Nb's d orbitals hold 3.03 electrons, and dxy + dx²−y² − (dxz + dyz)/2 − dz² is +0.04, with z along the axis of Vzz. These counts move charge from anions to cations, so they compare only between sites with like neighbours, and to about 0.03 electron. A positive imbalance makes Vzz more positive, but uneven p orbitals, which aren't counted, often outweigh it.", "Where the asymmetry is near 1, Vzz's sign and axis say little.", "The remaining notes are on the crystal's structure and ground state.", "The crystal lies 23 meV per atom above another structure of this formula, one from the Materials Project in space group Pna2_1."]}, "run_times": {"this_property": ["r²SCAN single point with electric field gradients (18 atoms, 196 k-points): 15 s on 4 vCPUs (AMD EPYC).", "r²SCAN single point (18 atoms, 196 k-points): 28 s on 4 vCPUs (AMD EPYC).", "Together these used 2.9 vCPU-minutes."]}}